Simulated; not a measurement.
{"formula": "Ag6W3O8(TeO3)4", "space_group": "C2/c", "property": "point defect", "of": {"defect": "Ag vacancy", "site": ["Ag", "8f", 0.1846, 0.1819, 0.9814]}, "method": {"name": "r²SCAN supercell at one k-point, searched from several starting structures in PBEsol, corrected for its size, and set against HSE06's band edges", "program": "VASP 6.6.1, with our DFT code for the band edges and the permittivity, and pydefect 0.10.1 for the correction", "known_error": "This sort of defect wasn't checked systematically, but donors' levels deeper than 0.1 eV were 0.4 eV from measured ones on average, and anion vacancies' 0.6 eV, and localised holes were up to 0.8 eV too deep; formation energies were 0.5 eV off for Schottky and Frenkel pairs, nearly all in halides, and a like calculation of neutral oxygen vacancies was 0.8 eV off."}, "notes": ["In such a compound of W, HSE06's gap may be too wide as well as too narrow, and the levels' depths err with it. The edges' error also passes into the formation energies of charged states, and of those with a shallow or localised carrier.", "The remaining notes are on the crystal's structure and ground state.", "r²SCAN puts Cu's and Ag's filled d levels too high, so such a compound's gap is typically 0.8 to 1.5 eV too narrow, and can close.", "With spin–orbit coupling a gap in r²SCAN is usually too narrow, so it needn't be nearer the real one than the gap without."], "caution": "Some of these results are doubtful; see the notes after them.", "values": {"host_band_gap_eV": 3.89, "stable_charges": [0, -1], "further_charges_may_be_stable": true, "transition_levels": [{"charges": "0/-1", "above_valence_band_eV": 0.88, "below_conduction_band_eV": 3.0, "kind": "hole localised at the defect"}], "formation_energy_with_fermi_level_at_valence_band_top_eV": {"0": 0.79, "-1": 1.68}, "formation_energy_with_fermi_level_in_mid_gap_eV": -0.27, "growth_for_these_energies": {"chemical_potentials_from_elements_at_0_K_eV": {"Ag": -0.01}, "in_equilibrium_with": ["the phases into which the crystal would decompose, in its place", "solid WO₃ from the Materials Project", "solid Ag₁₃O₆Te (structure by analogy)", "solid AgTeO₃ from the Materials Project", "solid Ag₂WTe₄O₁₂ (structure by analogy)"]}, "unpaired_electrons": {"0": 1, "-1": 0}, "capture_of_a_carrier": {"charge_before": 0, "captures": "electron", "zero_phonon_line_eV": 3.0, "relaxation_energy_eV": 0.73, "mean_phonon_energy_meV": 57, "huang_rhys_factor": null, "classical_barrier_to_nonradiative_capture_eV": 1.76, "emission_peak_if_radiative_eV": 2.27, "emission_width_at_300_K_eV": 0.54}}, "structure": {"cell": {"a": 29.822, "b": 6.733, "c": 9.532, "beta": 91.77}, "sites": [["Ag", "8f", 0.0289, 0.1014, 0.4054], ["Ag", "8f", 0.1062, 0.15, 0.7025], ["Ag", "8f", 0.1846, 0.1819, 0.9814], ["W", "4e", 0, 0.5645, 0.25], ["W", "8f", 0.1648, 0.3074, 0.344], ["Te", "8f", 0.08, 0.3584, 0.037], ["Te", "8f", 0.2293, 0.3687, 0.6455], ["O", "8f", 0.0296, 0.3053, 0.1482], ["O", "8f", 0.0329, 0.2726, 0.6518], ["O", "8f", 0.0463, 0.4968, 0.8893], ["O", "8f", 0.0828, 0.1156, 0.9465], ["O", "8f", 0.1248, 0.1861, 0.2304], ["O", "8f", 0.1473, 0.4392, 0.8369], ["O", "8f", 0.1499, 0.2374, 0.5163], ["O", "8f", 0.2075, 0.367, 0.1743], ["O", "8f", 0.2091, 0.0567, 0.336], ["O", "8f", 0.2278, 0.4119, 0.4474]], "relaxed_in": "r²SCAN", "starting_structure": "a measured one from the Crystallography Open Database"}, "ground_state": {"method": "r²SCAN", "program": "our DFT code", "energy_above_hull_meV_per_atom": 10, "magnetic_order": "none"}, "notes_on_the_results": {"notes": ["Charges from +1 to −1 were calculated, in a supercell of 132 atoms whose images lie 11.7 Å apart. There, at one mean-value k-point, away from Γ, VASP relaxed eleven defect structures with PBEsol, and then, with r²SCAN, the best at each charge that the defect held. A relaxation stops, often at its first step in the second functional, once it is predicted to gain under 4 meV more in the first or 8 meV in the second, and that gain is counted. One that runs out of steps may have up to 50 meV left. The size correction (after Kumagai and Oba) uses a static permittivity of 17 to 28 by axis. Of three sites it is on the one that is lowest at a charge of −1, by 0.52 and 0.74 eV in PBEsol. Its other charges were started only there, and on another site its levels may differ.", "Aligned by the mean electrostatic potential, HSE06's valence-band top lies 0.78 eV below r²SCAN's, and its conduction-band bottom 0.37 eV above r²SCAN's, whose gap is 2.73 eV with the supercell's settings. These values leave out spin–orbit coupling, which narrows the ground state's gap by 0.11 eV. Unless it is said below, a deep level stays put while those edges move, so its depth changes by that edge's shift.", "At the level (0/−1) the hole is localised on a single Ag (one with 5 O neighbours). Its energy is taken from the orbital that it empties, in the distorted cell with that orbital filled, since r²SCAN would spread it out, and moves with the valence-band top from r²SCAN to HSE06. It isn't known whether the defect can turn positive, since no starting structure put a second hole into the first one's distortion.", "At a charge of −1, its 3 nearest O (at first 2.26 to 2.46 Å away) move about 0.1 Å outwards. At a charge of 0 the defect has the localised hole. 65% of its orbital is on one Ag, with 8% on one O nearby. The Ag's 5 bonds to O, of 2.30 to 2.60 Å, change by between −0.35 and +0.17 Å. The Ag moves 0.38 Å relative to those neighbours.", "By these energies the crystal can't form from O₂ at 1000 K and 1 bar (−1.10 eV for O), so, of the growths that its competing phases allow, the one that needs the least of that gas is taken, whether or not it is the best. These energies put the crystal 10 meV per atom above its competing phases of other formulas, which is within the functional's error, so it is taken as level with them, which narrows the chemical potentials' range or fixes them.", "At a charge of 0 the defect can capture an electron from the conduction-band bottom, which frees 3.00 eV. The atoms then move, by 7.0 amu^½ Å in mass-weighted distance, and give 0.73 eV to phonons, so the emission peaks at 2.27 eV. Of that relaxation, 0.20 eV is the correction for the cell's size, mostly for the ions' polarisation beyond it. The motion and its forces are only those within the cell. By the forces that set off that motion, the phonons' mean energy is 57 meV, and so the Huang–Rhys factor is 13. That makes the band 0.48 eV wide at half its height in the cold, and 0.54 eV at 300 K. The two states' parabolas cross 1.8 eV up, which is the classical barrier to capture without light. Any error in HSE06's gap passes into these energies. Stiff modes rule the phonons' mean energy, and far softer ones the atoms' motion, so that Huang–Rhys factor can't be trusted. The electron is taken from its band's edge, though by this method it first traps itself in this crystal, by 0.75 eV, which would lower the zero-phonon line by as much. In our tests in GaN, this method's emission peaks were 0.15 to 0.9 eV too low.", "With the Fermi level at the conduction-band bottom, Te on Ag's site and a distant vacancy of Te together cost 3.5 eV less, so there this vacancy may turn into such a pair. By this method a hole also traps itself in the perfect crystal, by 0.73 eV, so no more than the rest of its depth binds it to the defect.", "With the Fermi level at the valence-band top, the formation energy is 2.87 eV at a charge of +1. By these runs that charge is never stable, and in a larger cell the defect may not keep it.", "With the Fermi level less than 2.21 eV below the conduction-band bottom its energy is below zero, so it would form until it had pushed the Fermi level back.", "The remaining notes are on the crystal's structure and ground state.", "The ground state's band edges weren't searched for again with spin–orbit coupling, so its gap with that may be too wide."]}, "run_times": {"this_property": ["Our DFT code, r²SCAN single point (66 atoms, 15 k-points): 19 s on 16 vCPUs (AMD EPYC).", "Our DFT code, HSE06 single point with band energies (66 atoms, 6 k-points, bands at 5 k-points): 8.6 min on 32 vCPUs (AMD EPYC).", "Our DFT code, r²SCAN single point with band energies (66 atoms, 25 k-points, bands at 4 k-points): 22 s on 16 vCPUs (AMD EPYC).", "Our DFT code, r²SCAN DFPT Γ-point phonons, permittivity and Born charges with their ground state (66 atoms, 25 k-points, further k-points of its own for the field's response): 34 min on 16 vCPUs (AMD EPYC).", "pydefect, finite-size charge corrections, 18 runs: 2 to 7 s each on 4 vCPUs (AMD EPYC), summing to 55 s.", "Its runs, timed or not, include those on the perfect crystal, and any on an element, but not those behind its hull of competing phases."]}}